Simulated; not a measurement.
{"formula": "CuPdSe", "space_group": "C2/m", "property": "plasma frequency and Fermi velocity", "method": {"name": "r²SCAN", "program": "The DFT code and BoltzTraP2 26.3.1", "known_error": "In our tests on 28 metals, its plasma frequencies missed the measured ones by 13% in the median and were mostly too high, most of all in the magnets Fe and FeSn, at 1.7 and 2.6 times the measured."}, "notes": ["BoltzTraP2 interpolated the bands from 1473 irreducible k-points. The sums over the Fermi surface are at 300 K, without spin–orbit coupling. The plasma frequency is Drude's, unscreened. All electrons are taken to have one mean free path λ, which isn't calculated. Correlations that make electrons heavier are left out."], "structure": {"cell": {"a": 7.227, "b": 5.063, "c": 5.671, "beta": 106.81}, "sites": [["Cu", "4e", 0.25, 0.25, 0], ["Pd", "4i", 0.0593, 0, 0.2717], ["Se", "4i", 0.3289, 0, 0.6869]], "relaxed_in": "r²SCAN", "starting_structure": "a calculated one from the Alexandria database"}, "values": {"plasma_frequency_eV": 3.84, "rms_fermi_velocity_1e5_m_per_s": 4.38, "resistivity_times_mean_free_path_1e-16_ohm_m2": 15.2, "lowest_plasma_frequency_eV": 3.11, "highest_plasma_frequency_eV": 4.37, "resistivity_times_mean_free_path_along_best_axis_1e-16_ohm_m2": 11.9, "resistivity_times_mean_free_path_along_worst_axis_1e-16_ohm_m2": 21.7}, "ground_state": {"method": "r²SCAN", "program": "dft", "energy_above_hull_meV_per_atom": 107, "magnetic_order": "none"}, "notes_on_the_results": {"notes": ["The plasma frequency is 4.37 eV along b, 3.94 at 22° from the normal to the ab plane and 3.11 at 10° from [10−1], with a root mean square of 3.84. On their own k-mesh, these sums have 0.49 states per eV and atom at the Fermi level.", "The resistivity times λ is 11.9 × 10⁻¹⁶ Ω m² along b, 14.9 at 19° from the normal to the ab plane and 21.7 at 19° from a, with a harmonic mean of 15.2."]}, "run_times": {"this_property": ["r²SCAN single point with band energies (6 atoms, 500 k-points, bands at 196 k-points): 41 s on 4 vCPUs (Intel Xeon).", "r²SCAN single point with band energies, 4 runs (6 atoms, 500 k-points): from 10 s (bands at 320 k-points) to 19 s (bands at 1,473 k-points) on 16 vCPUs (Intel Xeon), summing to 57 s.", "BoltzTraP2, band interpolation and Boltzmann transport, 3 runs (6 atoms, 4 bands): from 3 s (523 irreducible k-points) to 9 s (1,473 irreducible k-points) on 4 vCPUs (AMD EPYC), summing to 16 s.", "Together these used 19 vCPU-minutes."]}}